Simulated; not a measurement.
{"formula": "C6H8Cl4N4Pt", "space_group": "C2/c", "property": "effective masses", "method": {"name": "r²SCAN+rVV10 without spin–orbit coupling or phonons, as the bare bands' conductivity masses, averaged over each edge's carriers at 300 K", "program": "The DFT code and BoltzTraP2 26.3.1"}, "notes": ["A carrier's mass is the harmonic mean over directions.", "The distance to the next band is the least at one k-point, among the states within 0.1 eV of the edge.", "Spin–orbit coupling on its heavy atoms can change the masses markedly.", "Values are capped at 50 mₑ. A heavier mass is only rough, and the interpolation's noise can make it far too light.", "Coordinates of k are in the reciprocal axes of the conventional cell.", "The remaining notes are on the crystal's structure and ground state.", "In a crystal of molecules, the gap in r²SCAN+rVV10 was typically 35 to 45% narrower than by G₀W₀ in our tests."], "caution": "Some of these results are doubtful; see the notes after them.", "values": {"electron_mass_mₑ": 2.2, "electron_masses_by_direction_mₑ": {"along a": 0.75, "along b": 27, "normal to the ab plane": "over 50"}, "electron_density_of_states_mass_mₑ": 6.5, "effective_density_of_conduction_states_at_300_K_per_cm3": 4.2e+20, "conduction_bottom_at": "zone-boundary point k = (0, 1, 0)", "distance_to_the_next_conduction_band_eV": 0.0, "hole_mass_mₑ": 16, "hole_masses_by_direction_mₑ": {"at 4° from [101]": 7.7, "along b": 30, "at 23° from a": 44}, "hole_density_of_states_mass_mₑ": 16, "effective_density_of_valence_states_at_300_K_per_cm3": 1.5e+21, "valence_top_at": "near k = (0.33, 0.67, −0.22)", "distance_to_the_next_valence_band_eV": 0.0}, "structure": {"cell": {"a": 7.646, "b": 11.761, "c": 12.958, "beta": 94.26}, "sites": [["Pt", "4e", 0, 0.1315, 0.25], ["C", "8f", 0.0027, 0.2589, 0.4551], ["C", "8f", 0.0805, 0.3509, 0.5032], ["C", "8f", 0.1678, 0.3403, 0.3447], ["N", "8f", 0.0596, 0.2535, 0.3568], ["N", "8f", 0.1814, 0.4, 0.4324], ["H", "8f", 0.0757, 0.3835, 0.5806], ["H", "8f", 0.0861, 0.1972, 0.0169], ["H", "8f", 0.2364, 0.3593, 0.2771], ["H", "8f", 0.2367, 0.0328, 0.5552], ["Cl", "8f", 0.0726, 0.0109, 0.871], ["Cl", "8f", 0.2108, 0.6338, 0.2945]], "relaxed_in": "r²SCAN+rVV10", "starting_structure": "a measured one from the Crystallography Open Database"}, "ground_state": {"method": "r²SCAN+rVV10", "program": "dft", "energy_above_hull_meV_per_atom": 187, "magnetic_order": "none"}, "notes_on_the_results": {"notes": ["Electrons, whose edge lies at the zone-boundary point k = (0, 1, 0): 0.75 mₑ along a, 27.0 along b and 120 normal to the ab plane, with a harmonic mean of 2.18. Their density-of-states mass, with all bands and valleys, is 6.51 mₑ. At the edge's own wavevector, the next band lies 0.02 eV higher. Among the states within 0.1 eV of the edge, that vertical distance falls to zero.", "HSE06 puts the valence top at zone-boundary point k = (0, 1, 0), so the holes' masses may differ from these."], "on_the_method": {"known_error": "We have no test on crystals of molecules or on bands as narrow as its holes', whose masses depend strongly on the functional, and whose real carriers often hop as small polarons."}}, "run_times": {"this_property": ["r²SCAN+rVV10 single point with band energies, 7 runs (46 atoms, 18 k-points): from 5 s (bands at 1 k-point) to 36 s (bands at 320 k-points) on 16 vCPUs (AMD EPYC), summing to 2.5 min.", "BoltzTraP2, band interpolation and Boltzmann transport (46 atoms, 9 bands, 515 irreducible k-points): 19 s on 4 vCPUs (AMD EPYC).", "Together these used 41 vCPU-minutes."]}}